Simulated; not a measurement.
{"formula": "CuNb2O6", "space_group": "C2", "property": "lattice thermal conductivity", "of": {"temperature_K": 600}, "method": {"name": "the phonons' Boltzmann equation with three-phonon, four-phonon and isotope scattering but none by spins, and wave-like tunnelling between branches, on forces from r²SCAN", "program": "The DFT code, phono3py 4.13 and FourPhonon 1.3, with our own scripts for the force constants", "known_error": "In our tests near 300 K, some in PBEsol, crystals that were too anharmonic for this method or had imaginary modes came out at 0.3 to 4 times the measured value."}, "notes": ["The crystal is taken as perfectly ordered, and any mixing of its elements on one kind of site, as in a solid solution, would usually lower the conductivity, and greatly if their masses differ widely.", "The forces are those of the ferromagnetic state that was calculated, at 0 K. Heat that the spins carry is left out, and so is their scattering of phonons. That scattering would lower the lattice's part, above all where the spins are disordered. In our test at 300 K, MnF₂, MnO and MnTe, and NiO and Fe₂O₃ with a U, came out at 0.7 to 1.4 times their measured conductivities, but Cr₂O₃ at 3.4 times.", "An element's sites are numbered in the order in which the structure lists them.", "Wavevectors q are in the reciprocal axes of the conventional cell.", "The remaining notes are on the crystal's structure and ground state.", "r²SCAN can choose the wrong magnetic order, or give one to a crystal that really has none."], "caution": "Some of these results are doubtful; see the notes after them.", "structure": {"cell": {"a": 15.305, "b": 8.51, "c": 4.595, "beta": 90.81}, "sites": [["Cu", "2a", 0, 0, 0], ["Cu", "4c", 0.1674, 0.4926, 0.4935], ["Nb", "2a", 0, 0.6303, 0], ["Nb", "2b", 0, 0.2943, 0.5], ["Nb", "4c", 0.1476, 0.8462, 0.5092], ["Nb", "4c", 0.1845, 0.1816, 0.001], ["O", "4c", 0.0458, 0.4877, 0.7434], ["O", "4c", 0.0535, 0.8288, 0.7701], ["O", "4c", 0.0582, 0.1653, 0.7745], ["O", "4c", 0.1073, 0.6657, 0.2662], ["O", "4c", 0.1108, 0.3198, 0.2695], ["O", "4c", 0.1192, 0.0035, 0.2544], ["O", "4c", 0.2113, 0.0009, 0.7665], ["O", "4c", 0.2196, 0.6691, 0.734], ["O", "4c", 0.2266, 0.3305, 0.7352]], "relaxed_in": "r²SCAN", "starting_structure": "a calculated one from the Alexandria database"}, "values": {"conductivity_W_per_m_K": null}, "ground_state": {"method": "r²SCAN", "program": "dft", "energy_above_hull_meV_per_atom": 32, "magnetic_order": "ferromagnetic", "kind_of_order_is_decided_in_this_method": false}, "notes_on_the_results": {"notes": ["The conductivity isn't settled, since at 600 K the calculated widths of its phonons are on average 10.7% of their frequencies, and we trust this perturbation theory only up to 8%. The fitted force constants give no imaginary phonon.", "The solution itself came to 1.84 W/(m K), as a mean over directions. That and the figures below may be far off, and count as no values. In our tests, crystals that were too anharmonic mostly came out at 0.4 to 0.9 times their measured conductivities, but CuI at 4 times. The force constants were fitted to the forces in 36 randomly displaced supercells, with Born charges found by perturbation theory with PBEsol+U, on the crystal as relaxed in that, with a U of 7 eV on Cu.", "By direction, the solution came to 1.49 W/(m K) along a, 1.94 along b and 2.09 along c.", "The heat capacity is 3.47 MJ/(m³ K). In displacements as large as classical thermal motion's, the cubic forces are 22% of the harmonic ones. The strongest bonds set that figure, which says little of a loosely held atom. Over all the modes, most of which carry little heat, the phonons' widths are on average 10.7% of their frequencies. Four-phonon collisions make 16% of the scattering of those that carry the heat.", "Half of the heat is carried by phonons below 73 cm⁻¹, and nine tenths below 297, in a spectrum that reaches 871. Half is carried by free paths of over 2.5 nm, in modes that hold 0.61% of the heat capacity. Half is carried by phonons that are faster than 2.8 km/s, and half by those that live longer than 0.90 ps. These medians follow whichever modes still carry the heat, so more scattering can raise them.", "By frequency, in steps of 50 cm⁻¹ from zero, the shares of the heat are 27, 39, 11, 7, 3, 3, 2, 1, 1 and 1%, with 5% above 500. By branch, counted from the lowest at each wavevector, the first 6 carry 12, 25, 11, 19, 2 and 2%, and the other 75 together 29%.", "These are the 8 modes with the largest shares of the heat on this mesh of 210 wavevectors, each with its number of equivalent wavevectors, its frequency, speed and lifetime, and their joint share: branch 4 at q = (0, 1/5, 0), ×2, 58 cm⁻¹, 7.2 km/s, 3.2 ps, 6.9%; branch 3 at q = (0, 0, 1/7), ×2, 73 cm⁻¹, 6.5 km/s, 2.1 ps, 5.4%; branch 2 at q = (1/3, 1/5, 0), ×4, 38 cm⁻¹, 3.4 km/s, 4.4 ps, 3.8%; branch 4 at q = (1/3, 0, 0), ×2, 47 cm⁻¹, 6.3 km/s, 2.4 ps, 3.5%; branch 4 at q = (1/3, 1/5, 0), ×4, 70 cm⁻¹, 6.1 km/s, 1.3 ps, 3.5%; branch 2 at q = (0, 1/5, 1/7), ×4, 46 cm⁻¹, 3.4 km/s, 2.2 ps, 2.2%; branch 2 at q = (1/3, 0, −1/7), ×2, 42 cm⁻¹, 3.1 km/s, 4.3 ps, 2.0%; branch 2 at q = (0, 0, 1/7), ×2, 40 cm⁻¹, 3.7 km/s, 2.3 ps, 1.9%. The modes nearest Γ also stand for the longer waves that the mesh misses, so their shares, and those of the lowest frequencies, depend on the mesh. The four-phonon rates are sampled at random, so the lifetime and share of a mode that is scattered mostly that way can be far off.", "It would be 6% higher without four-phonon scattering, the same with one isotope of each element, and the same by relaxation times, which treat every collision as resisting the flow. Tunnelling between modes gives 72% of it, or 1.3 W/(m K), which is left out of the shares of the heat above. Our own correction for the longest sound waves, which phono3py's mesh samples poorly, gives 5% of the conductivity. In grains of 100 nm, whose walls scatter every phonon, it is 1.81 W/(m K), or 98% as much. That includes 1.3 W/(m K) of tunnelling, which was calculated again with the walls' scattering added to the modes' widths. Of the heat in those grains, tunnelling aside, half is carried below 73 cm⁻¹ and nine tenths below 316, and the lowest three branches carry 46%. With tunnelling, the conductivity within such a grain is 1.46 W/(m K) along a, 1.90 along b and 2.05 along c. Tunnelling isn't calculated again for the mean values without four-phonon scattering and with one isotope of each element, but is held at 1.3 W/(m K).", "By the fitted force constants, the lowest optical mode at Γ is 36 cm⁻¹, with 85% of its kinetic energy on Nb (26% on Nb3 and 23% on Nb4) and 14% on O; and the lowest mode of the waves that double the cell, at the zone-boundary point q = (1, 0, 0), is 38 cm⁻¹, with 86% of its kinetic energy on Nb (33% on Nb3 and 30% on Nb4). Under 40 cm⁻¹ the fit can be off by tens of cm⁻¹, and can hide a weak instability. A mode can be low because its atoms are heavy, so these shares needn't show which atom is held most loosely.", "At 600 K its phonons are strongly damped. Heat then also shifts their frequencies, which is left out, and can change the value by a third or more.", "A separate calculation of its harmonic spectrum, by frozen waves, found no imaginary mode at its own wavevectors.", "The remaining notes are on the crystal's structure and ground state.", "The crystal's relaxation began in space group P321 with 27 atoms in the primitive cell, and didn't keep that symmetry.", "Another structure of this formula, a measured one (COD 1006090) in space group P2_1/c, lies 30 meV per atom below the crystal.", "Without a U, the gap in r²SCAN of a compound with moments on an open d shell can be several times too narrow."]}, "run_times": {"this_property": ["Drawing of randomly displaced supercells: 20 s on 4 vCPUs (AMD EPYC).", "r²SCAN single point, 38 runs (spin-polarised): from 2.5 min (324 atoms, 2 k-points) to 24 min (540 atoms, 2 k-points) on 16 vCPUs, summing to 6.0 h.", "r²SCAN single point, out of memory, 2 runs (540 atoms, 2×2×2 k-mesh, spin-polarised): 11 to 14 s each on 16 vCPUs (Intel Xeon).", "PBEsol+U single point, 3 runs (spin-polarised): from 41 s to 49 s (both of those: 108 atoms, 8 k-points) on 16 vCPUs, summing to 2.2 min.", "PBEsol+U search for the lowest filling of the orbitals (108 atoms, 4 k-points, spin-polarised, light settings): 25 min on 16 vCPUs (Intel Xeon).", "PBEsol+U relaxation, 2 runs (108 atoms, spin-polarised): 5.0 min (40 k-points, 2 steps) and 5.4 min (8 k-points, 10 steps) on 16 vCPUs (Intel Xeon).", "PBEsol+U single point with band energies, 3 runs (27 atoms, 120 k-points, spin-polarised): from 89 s (bands at 87 k-points) to 1.7 min (bands at 26 k-points) on 16 vCPUs (Intel Xeon), summing to 4.7 min.", "PBEsol+U DFPT permittivity and Born charges with their ground state (27 atoms, 48 k-points, further k-points of its own for the field's response, spin-polarised): 90 s on 16 vCPUs (Intel Xeon).", "phono3py and FourPhonon, phonon Boltzmann transport with three-phonon scattering and randomly sampled four-phonon processes, after a fit of force constants to given forces (27 atoms, 210 three-phonon q-points): 19 min on 16 vCPUs (AMD EPYC).", "Together these used 114 vCPU-hours."]}}